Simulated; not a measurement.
{"formula": "Cs2Cd(SeO3)2", "space_group": "R-3m", "property": "Seebeck coefficient against doping and temperature", "of": {"carriers": "electrons"}, "method": {"name": "Boltzmann equation at a constant relaxation time, on HSE06's bands with spin–orbit coupling, as our own script fitted them to its levels and r²SCAN's", "program": "The DFT code and BoltzTraP2 26.3.1", "known_error": "In our only tests with gaps over 1 eV in r²SCAN, on three oxides and TiCoSb, whose gaps reach 2.2 eV, it fell short of all 14 measured coefficients, typically by a third."}, "notes": ["BoltzTraP2 interpolated the bands from 86 k-points that symmetry leaves distinct, and misses further points near the edges by about 2 meV.", "Each mass is that of one parabolic band with as many electrons and the same conductivity or Seebeck coefficient.", "The values without an axis are for grains of all orientations side by side.", "While one sign of carrier conducts, the coefficient depends on how the relaxation time changes with energy, and not on its length. The second set of values has scattering in proportion to the density of states, which in doped crystals missed measurements by more, nearly always falling short, and sometimes had the wrong sign.", "The highest power factor is sought among the dopings of 10¹⁷ to 10²¹ per cm³ that give the coefficient the carriers' own sign, and leave the Fermi level within 0.5 eV of the gap.", "Doping only moves the Fermi level in the static crystal's bands, which is crude at 10²¹ per cm³. Phonon drag and polarons are left out, and whether the crystal can be so doped or so heated isn't calculated.", "The remaining notes are on the crystal's structure and ground state.", "The gap in r²SCAN is typically 20 to 30% too narrow, by our tests."], "caution": "Some of these results are doubtful; see the notes after them.", "structure": {"cell": {"a": 5.837, "c": 20.978}, "sites": [["Cs", "6c", 0, 0, 0.1993], ["Cd", "3a", 0, 0, 0], ["Se", "6c", 0, 0, 0.3694], ["O", "18h", 0.1527, 0.8473, 0.5962]], "relaxed_in": "r²SCAN", "starting_structure": "a measured one from the Crystallography Open Database"}, "values": {"net_doping_per_cm3": [1e+18, 1e+19, 1e+20, 1e+21], "seebeck_coefficient_microvolt_per_K": {"300 K": [-462, -268, -103, -17], "600 K": [-555, -358, -173, -46], "900 K": [-612, -414, -223, -72]}, "seebeck_coefficient_with_scattering_by_density_of_states_microvolt_per_K": {"300 K": [-408, -216, -62, 22], "600 K": [-496, -299, -117, 18], "900 K": [-549, -352, -161, -1]}, "seebeck_coefficient_by_axis_microvolt_per_K": {"a": {"300 K": [-463, -269, -104, -14], "600 K": [-556, -359, -174, -41], "900 K": [-612, -414, -223, -68]}, "c": {"300 K": [-456, -262, -94, -48], "600 K": [-542, -345, -159, -90], "900 K": [-608, -411, -224, -114]}}, "conductivity_over_relaxation_time_1e18_per_ohm_m_s": {"300 K": [0.041, 0.41, 3.8, 21], "600 K": [0.037, 0.36, 3.4, 19], "900 K": [0.03, 0.3, 2.8, 16]}, "conductivity_over_relaxation_time_by_axis_1e18_per_ohm_m_s": {"a": {"300 K": [0.055, 0.55, 5.2, 29], "600 K": [0.05, 0.49, 4.7, 26], "900 K": [0.041, 0.4, 3.8, 21]}, "c": {"300 K": [0.013, 0.13, 1.1, 4.6], "600 K": [0.011, 0.11, 0.94, 4.8], "900 K": [0.0083, 0.082, 0.75, 4.5]}}, "fermi_level_above_the_conduction_band_bottom_eV": {"300 K": [-0.07, -0.01, 0.09, 0.35], "600 K": [-0.21, -0.08, 0.06, 0.31], "900 K": [-0.37, -0.19, 0.0, 0.27]}, "conductivity_mass_in_electron_masses": {"300 K": [0.69, 0.69, 0.74, 1.3], "600 K": [0.77, 0.77, 0.82, 1.5], "900 K": [0.95, 0.95, 1.0, 1.8]}, "seebeck_mass_in_electron_masses": {"300 K": [0.79, 0.79, 0.81, 0.55], "600 K": [0.8, 0.8, 0.81, 0.76], "900 K": [0.83, 0.83, 0.84, 0.83]}, "highest_power_factor_over_relaxation_time_1e10_W_per_m_K2_s": {"300 K": 4.2, "600 K": 10, "900 K": 15}, "doping_at_that_power_factor_per_cm3": {"300 K": 6e+19, "600 K": 1e+20, "900 K": 2e+20}, "seebeck_coefficient_at_that_power_factor_microvolt_per_K": {"300 K": -138, "600 K": -154, "900 K": -168}, "gap_of_these_bands_eV": 5.31}, "ground_state": {"method": "r²SCAN", "program": "dft", "energy_above_hull_meV_per_atom": 0, "magnetic_order": "none"}, "notes_on_the_results": {"notes": ["The bands are r²SCAN's, corrected by a fit to HSE06's own levels at 47 k-points. Near the edges the fit misses a point that is left out of it by about 11 meV, on average.", "The bands have a gap of 5.31 eV, against a gap of 4.36 eV in r²SCAN with spin–orbit coupling.", "Within 0.3 eV of their bottom, the conduction bands have minima at Γ (one valley). Near the valence band's top the fit misses one of HSE06's own levels by 46 meV."]}, "run_times": {"this_property": ["r²SCAN+SOC single point with band energies, 5 runs (11 atoms, 4×4×4 k-mesh): from 7 s (bands at 5 k-points) to 34 s (bands at 104 k-points) on 16 vCPUs (AMD EPYC), summing to 69 s.", "Gaussian-process model of a hybrid's correction to the bands, 4 runs: 1 s each on 4 vCPUs (Intel Xeon), summing to 4 s.", "HSE06+SOC single point with band energies, 3 runs (11 atoms, 25 k-points, light settings): from 73 s (bands at 12 k-points) to 3.0 min (bands at 18 k-points) on 16 vCPUs (AMD EPYC), summing to 5.8 min.", "BoltzTraP2, band interpolation and Boltzmann transport (11 atoms, 12 bands, 86 irreducible k-points): 5 s on 4 vCPUs (Intel Xeon).", "BoltzTraP2, band interpolation and search for valleys (11 atoms, 12 bands, 86 irreducible k-points): 2 s on 4 vCPUs (Intel Xeon).", "Together these used 1.9 vCPU-hours."]}}